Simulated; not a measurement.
{"formula": "Ag4Au2Ga", "space_group": "P-1", "property": "electric field gradients and quadrupole couplings", "method": {"name": "r²SCAN", "program": "dft", "known_error": "These runs use's own PAW data, which differ from the ground state's."}, "notes": ["The gradients are for atoms at rest. Vzz is the tensor's principal value of largest size. A coupling is the size of eQVzz/h, for the isotope's tabulated quadrupole moment Q (Stone, IAEA, INDC(NDS)-0833, 2021). A site's number counts its element's sites in the structure's order.", "Spin–orbit coupling is left out, which can move the gradients at and beside Au. In our tests it moved some heavy elements' by next to nothing, and Bi's in Bi₂Se₃ by over half."], "caution": "Some of these results are doubtful; see the notes after them.", "values": {"sites": {"Ag1": {"Vzz_1e21_V_per_m2": 1.94, "asymmetry": 0.48}, "Ag2": {"Vzz_1e21_V_per_m2": -2.51, "asymmetry": 0.76}, "Ag3": {"Vzz_1e21_V_per_m2": 1.61, "asymmetry": 0.73}, "Ag4": {"Vzz_1e21_V_per_m2": -2.88, "asymmetry": 0.91}, "Au1": {"Vzz_1e21_V_per_m2": -7.03, "asymmetry": 0.66, "Vzz_axis": "at 74° to its shortest bond (to Ga)", "isotope": "197Au", "quadrupole_coupling_size_MHz": 93.0, "highest_NQR_line_MHz": 49.7}, "Au2": {"Vzz_1e21_V_per_m2": -8.07, "asymmetry": 0.38, "Vzz_axis": "at 72° to its shortest bond (to Ga)", "isotope": "197Au", "quadrupole_coupling_size_MHz": 107, "highest_NQR_line_MHz": 54.7}, "Au3": {"Vzz_1e21_V_per_m2": -5.74, "asymmetry": 0.2, "Vzz_axis": "at 87° to its shortest bond (to Ga)", "isotope": "197Au", "quadrupole_coupling_size_MHz": 75.9, "highest_NQR_line_MHz": 38.2}, "Ga": {"Vzz_1e21_V_per_m2": 1.69, "asymmetry": 0.43, "isotope": "69Ga", "quadrupole_coupling_size_MHz": 7.0, "highest_NQR_line_MHz": 3.61}}}, "structure": {"cell": {"a": 5.035, "b": 6.463, "c": 7.668, "alpha": 91, "beta": 89.39, "gamma": 105.28}, "sites": [["Ag", "2i", 0.2852, 0.35, 0.7859], ["Ag", "2i", 0.2858, 0.8614, 0.2908], ["Ag", "2i", 0.4296, 0.2817, 0.4315], ["Ag", "2i", 0.4278, 0.7839, 0.9284], ["Au", "1a", 0, 0, 0], ["Au", "1g", 0, 0.5, 0.5], ["Au", "2i", 0.1435, 0.4291, 0.1456], ["Ga", "2i", 0.1287, 0.9122, 0.6529]], "relaxed_in": "r²SCAN", "starting_structure": "a calculated one from the Alexandria database"}, "ground_state": {"method": "r²SCAN", "program": "dft", "energy_above_hull_meV_per_atom": 50, "magnetic_order": "none"}, "notes_on_the_results": {"notes": ["At Au3, a coarser mesh of k-points changes the gradient by 9%.", "By Löwdin's projections in the DFT code, Au1's d orbitals hold 9.75 electrons, and dxy + dx²−y² − (dxz + dyz)/2 − dz² is −0.02, with z along the axis of Vzz; Au2's d orbitals hold 9.74 electrons, and dxy + dx²−y² − (dxz + dyz)/2 − dz² is −0.01, with z along the axis of Vzz; Au3's d orbitals hold 9.77 electrons, and dxy + dx²−y² − (dxz + dyz)/2 − dz² is −0.01, with z along the axis of Vzz. These counts move charge from anions to cations, so they compare only between sites with like neighbours, and to about 0.03 electron. A positive imbalance makes Vzz more positive, but uneven p orbitals, which aren't counted, often outweigh it.", "The gradient at Au1, Au2 and Au3 is less sure than the known error says. Those of linear gold(I) were 11 to 38% too small, and those of square-planar gold(III) up to 1.9 mm/s off, most of all where the measured one is near zero.", "At Ag1, Ag2, Ag3, Ag4 and Ga, a coarser mesh of k-points may change the gradient by up to a quarter, or by 0.04 × 10²¹ V/m² where it is small.", "Where the asymmetry is near 1, Vzz's sign and axis say little."]}, "run_times": {"this_property": ["r²SCAN single point with electric field gradients (14 atoms, 880 k-points): 72 s on 16 vCPUs (Intel Xeon).", "r²SCAN single point with electric field gradients on a coarser k-mesh as a check (14 atoms, 400 k-points): 44 s on 16 vCPUs (Intel Xeon).", "r²SCAN single point (14 atoms, 400 k-points): 63 s on 16 vCPUs (Intel Xeon).", "Together these used 48 vCPU-minutes."]}}